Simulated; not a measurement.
{"formula": "RaCrS2", "space_group": "P4/nmm", "property": "Bader charges", "method": {"name": "r²SCAN+rVV10, with Bader's analysis of the density", "program": "our DFT code", "known_error": "In our tests on over 100 crystals, our DFT code's and VASP's mean charges of an element differed by 0.01 e in the median, and by about 0.3 e at most, in perchlorates, where our DFT code's match a calculation with all the electrons."}, "notes": ["Sites are numbered by element in the order of the structure's list, and are given only where an element's atoms differ by 0.05 e or more.", "A Bader charge is not an oxidation state: in a salt it's usually smaller, and in an alloy it also counts how the atoms share the space.", "Our own script averages the atoms' charges, and gives any maximum of the density on a bond between two like atoms of a non-metal or metalloid to those atoms.", "Electrons between the atoms, as in an electride, count as an atom's unless the density has a maximum there.", "The values leave out spin–orbit coupling.", "The remaining notes are on the crystal's structure and ground state.", "Nearly all the compounds of Ra from which the hull is built are copies of like elements' compounds, so a missing competing phase is likelier than usual.", "r²SCAN+rVV10 can give a metal moments that are too large, or that the real one lacks, and can choose the wrong order."], "caution": "The crystal's structure or ground state is in some doubt; see the notes after the results.", "values": {"mean_charges_e": {"Ra": 1.51, "Cr": 1.13, "S": -1.32}, "charges_of_unlike_sites_e": {"S1": -1.22, "S2": -1.41}, "mean_basin_volumes_Å3": {"Ra": 30.1, "Cr": 12.1, "S": 29.0}}, "structure": {"origin_choice": 2, "cell": {"a": 4.655, "c": 9.243}, "sites": [["Ra", "2c", 0.25, 0.25, 0.3084], ["Cr", "2c", 0.25, 0.25, 0.9173], ["S", "2a", 0.75, 0.25, 0], ["S", "2c", 0.25, 0.25, 0.6545]], "relaxed_in": "r²SCAN+rVV10", "starting_structure": "a calculated one, made by putting other elements into a structure from the Materials Project or the Crystallography Open Database, with its cell estimated from like compounds, by learned potentials and a fit to DFT's volumes"}, "ground_state": {"method": "r²SCAN+rVV10", "program": "our DFT code", "energy_above_hull_meV_per_atom": 0, "magnetic_order": "antiferromagnetic", "kind_of_order_is_decided_in_this_method": false}, "notes_on_the_results": {"notes": ["The remaining notes are on the crystal's structure and ground state.", "The magnetic order is undecided, since the lowest states are too close to rank with confidence.", "The Cr ions lie on a symmetry axis and, by a rough count from the net moment, may have their d level partly filled, and no run started from a Jahn–Teller distortion that alternates from ion to ion. So r²SCAN+rVV10 could have missed a gap that needs such a distortion, or an order of the orbitals or charges.", "The ground state's bands, in r²SCAN+rVV10, touch or overlap only slightly, and that functional can close a real gap."]}, "run_times": {"this_property": ["Our DFT code, r²SCAN+rVV10 single point with Bader charges (16 atoms, 256 k-points, spin-polarised): 27 s on 16 vCPUs (AMD EPYC)."]}}